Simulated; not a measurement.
{"formula": "NiV2O6", "space_group": "C2/m", "property": "magnetic ordering temperature, exchange couplings and magnons", "method": {"name": "r²SCAN+U (U = 2.4 eV on Ni and 1 eV on V) fit to collinear orders' energies, with a classical Monte Carlo", "program": "The DFT code and UppASD 6.0.2", "known_error": "On oxides and fluorides with a U it was mostly too low, and came within a quarter of the measured ordering temperature for 7 of 9 in our first test but only 1 of 11 in a second, where it gave 0.1 to 2 times the measured one, and it was far too high for a ferromagnetic iodide."}, "notes": ["These values belong to the calculated collinear order, which may well not be the real one, and another order would have others.", "The couplings are from the energies of collinear orders, with the relaxed crystal held. 18 runs were made, in cells of up to 36 atoms. The k-meshes have 24 to 64 points.", "The magnons are from linear spin-wave theory without anisotropy.", "The Curie–Weiss temperature is much rougher than an ordering temperature, and can have the wrong sign where couplings compete.", "A coupling's neighbours are the number of such pairs that an atom of its first site has, on average.", "With the same couplings, quantum spins S would have mean-field and Curie–Weiss temperatures (S + 1)/S times as large as these classical ones.", "With a U the couplings and magnons may still be too strong. Classical spins order too low, which can hide that in the temperature.", "The remaining notes are on the crystal's structure and ground state.", "In our tests on oxides of divalent Mn or Ni, the gap in r²SCAN with a U was mostly too narrow, by up to 1.8 eV.", "r²SCAN+U can choose the wrong magnetic order, or give one to a crystal that really has none."], "caution": "The crystal's structure or ground state is in some doubt; see the notes after the results.", "values": {"neel_temperature_K": 8.2, "mean_field_temperature_K": 13, "curie_weiss_temperature_K": 11, "model_keeps_the_order": true, "magnon_bandwidth_meV": 6.1, "fastest_magnon_speed_km_per_s": 0.49, "slowest_magnon_speed_km_per_s": 0.3, "mean_spins_with_what_they_induce_μB": {"Ni": 2.0}, "chief_couplings": [{"pair": "Ni–Ni", "distance_Å": 3.42, "neighbours": 2, "spins": "parallel", "J_meV": 1.23}, {"pair": "Ni–Ni", "distance_Å": 4.95, "neighbours": 4, "spins": "parallel", "J_meV": 0.15}, {"pair": "Ni–Ni", "distance_Å": 6.72, "neighbours": 2, "spins": "opposed", "J_meV": -0.18}, {"pair": "Ni–Ni", "distance_Å": 6.83, "neighbours": 2, "spins": "parallel", "J_meV": -0.07}, {"pair": "Ni–Ni", "distance_Å": 6.92, "neighbours": 4, "spins": "parallel", "J_meV": 0.04}]}, "measured": ["Measured on NiV2O6 (P-1): Curie-Weiss temperature 6.8 K (for Ni, from a Curie–Weiss fit, on a polycrystal).", "Measured on NiV2O6 (P-1): Néel temperature 16.4 K."], "structure": {"cell": {"a": 9.295, "b": 3.416, "c": 6.719, "beta": 111.31}, "sites": [["Ni", "2a", 0, 0, 0], ["V", "4i", 0.1959, 0, 0.663], ["O", "4i", 0.0415, 0, 0.7319], ["O", "4i", 0.31, 0, 0.437], ["O", "4i", 0.351, 0, 0.8896]], "relaxed_in": "r²SCAN+U (U = 2.4 eV on Ni and 1 eV on V)", "starting_structure": "a calculated one from the Open Quantum Materials Database"}, "ground_state": {"method": "r²SCAN+U", "program": "dft", "energy_above_hull_meV_per_atom": 11, "magnetic_order": "antiferromagnetic", "kind_of_order_is_decided_in_this_method": false}, "notes_on_the_results": {"notes": ["They are fitted to E = −Σ J e·e over pairs of unit vectors, so a positive J favours parallel spins. There are 6 couplings, out to 6.9 Å, which take in those of longer bonds. Of the couplings, 1 is too small to tell from none, and taken as none. The fit misses the energies by 0.01 meV per spin, where those energies span 3.2 meV per spin.", "All of one atom's couplings add up to: Ni +3.47 meV. In such a sum each counts as positive where it favours this order. In the model, parallel spins lie 0.37 meV per spin above this order, with the structure held.", "In the model this order is stable against every small turn, so no spiral, canting or other order lies lower.", "The remaining notes are on the crystal's structure and ground state.", "Another structure of this formula, a measured one (COD 2002496) in space group P-1, lies 11 meV per atom below the crystal.", "The magnetic order is undecided, since the lowest states are too close to rank with confidence.", "The gap depends on the order: in r²SCAN+U and on the same k-points, another state, with a net moment of 2.0 μB per formula unit, has a gap that is 0.14 eV narrower."]}, "run_times": {"this_property": ["r²SCAN+U single point, 6 runs (18 atoms, spin-polarised): from 22 s to 34 s (both of those: 64 k-points) on 4 vCPUs (AMD EPYC), summing to 2.6 min.", "r²SCAN+U single point, 12 runs (spin-polarised): from 10 s (18 atoms, 60 k-points) to 30 s (36 atoms, 36 k-points) on 16 vCPUs (AMD EPYC), summing to 3.3 min.", "UppASD, classical Heisenberg Monte Carlo temperature scan with the model's ground state and spin waves (2 spins and 14 couplings per cell, supercells of some thousands of spins): 33 s on 16 vCPUs (AMD EPYC).", "Together these used 72 vCPU-minutes."]}}